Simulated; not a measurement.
{"formula": "Ag3BiSe3", "space_group": "R-3", "property": "band gap", "method": {"name": "HSE06, without phonons or spin–orbit coupling, but for the values that name the coupling", "program": "dft", "known_error": "In our tests on 56 compounds of Tl, Pb or Bi, HSE06 without spin–orbit coupling missed the measured gap by 0.5 eV on average, and was usually too wide."}, "notes": ["HSE06's band edges were sought on its k-mesh, at points where the ground state's bands lie at or near their edges, and where its own levels pointed to a narrower gap. So a place that symmetry doesn't fix is usually taken from those bands, and is only rough.", "The change that spin–orbit coupling makes to the gap is from HSE06 made self-consistent with it.", "In our tests on 16 gaps under 4 eV, HSE06 with the coupling was 0.2 eV narrower than measured on average, and it can be 1 eV narrower in an ionic crystal.", "Coordinates of k are in the reciprocal axes of the conventional cell."], "values": {"band_gap_eV": 1.45, "gap_type": "indirect", "valence_top_at": "near k = (0, 0.19, 0.67)", "conduction_bottom_at": "near k = (0, 0, 0.6)", "least_direct_gap_eV": 1.57, "least_direct_gap_at": "near k = (0, 0, 0.6)", "band_gap_with_spin_orbit_eV": 1.03, "least_direct_gap_with_spin_orbit_eV": 1.15}, "structure": {"cell": {"a": 7.379, "c": 21.34}, "sites": [["Ag", "18f", 0.0136, 0.3681, 0.3679], ["Bi", "6c", 0, 0, 0.1676], ["Se", "18f", -0.0119, 0.333, 0.9066]], "relaxed_in": "r²SCAN+rVV10", "starting_structure": "a calculated one from the Alexandria database"}, "ground_state": {"method": "r²SCAN+rVV10", "program": "dft", "energy_above_hull_meV_per_atom": 55, "band_gap_eV": 1.09, "band_gap_with_spin_orbit_eV": 0.76, "magnetic_order": "none"}, "notes_on_the_results": {"notes": ["At their nearest, the two edges' k-points lie 0.19 Å⁻¹ apart.", "The remaining notes are on the crystal's structure and ground state.", "Another structure of this formula, one built by analogy in space group R3c, lies 9 meV per atom below the crystal."]}, "run_times": {"this_property": ["HSE06 single point with band energies, 2 runs (14 atoms): 25 s (16 k-points, bands at 2 k-points) and 66 s (4×4×4 k-mesh, bands at 6 k-points) on 16 vCPUs (AMD EPYC).", "HSE06+SOC single point with band energies (14 atoms, 16 k-points, bands at 2 k-points): 2.6 min on 32 vCPUs (AMD EPYC).", "Together these used 1.8 vCPU-hours."]}}